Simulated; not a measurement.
{"formula": "VNiGe", "space_group": "Pnma", "property": "altermagnetism and spin splitting", "method": {"name": "r²SCAN", "program": "dft", "known_error": "Its classing of a given order agreed with a second analysis for all 137 antiferromagnets in our tests, so it is as sure as the calculated order and structure."}, "notes": ["The remaining notes are on the crystal's structure and ground state.", "r²SCAN can give a metal moments that are too large, or that the real one lacks, and can choose the wrong order.", "r²SCAN's large moments on V made several metals' volumes over 5% too large in our tests."], "values": {"is_altermagnet": false, "largest_spin_moment_within_a_sphere_μB": 1.72, "best_other_order_less_best_altermagnet_meV_per_magnetic_atom": -67}, "structure": {"cell": {"a": 5.991, "b": 3.771, "c": 6.994}, "sites": [["V", "4c", 0.0259, 0.25, 0.1859], ["Ni", "4c", 0.1452, 0.25, 0.5587], ["Ge", "4c", 0.2586, 0.25, 0.8778]], "relaxed_in": "r²SCAN", "starting_structure": "a calculated one from the Materials Project"}, "ground_state": {"method": "r²SCAN", "program": "dft", "energy_above_hull_meV_per_atom": 0, "magnetic_order": "antiferromagnetic"}, "notes_on_the_results": {"notes": ["In the calculated order, spins are opposed in all of the V–V pairs at 3.13 Å and in all at 3.23 Å. The real crystal's pattern can be another.", "It isn't an altermagnet, since an inversion takes one spin's atoms to the other's, which makes the two spins' bands the same at every k-point. Of the orders that were searched, the best altermagnet lies 67 meV per V higher. That compares the best order of each sort on the structure and k-points of the search's rougher runs, and so leaves out what each gains by relaxing."]}}